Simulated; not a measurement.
{"material": "ScPd₂Ga on Si(110)", "family": "metallic compounds on silicon and germanium", "design": {"semiconductor": "Si", "face": "(110)", "contact": "ScPd2Ga"}, "name": "ScPd₂Ga on Si(110)", "semiconductor": "Si", "semiconductor_face": "(110)", "contact": "ScPd2Ga", "contact_structure": "relaxed from COD 1523491", "contact_space_group": "Fm-3m", "spin": "none, so any magnetic order is left out", "terminating_element": null, "segregated_element": null, "method": "Periodic cells of alternating semiconductor and contact, each with two interfaces and its own orientation of the contact, which takes the strain. The learned potential PET-MAD chose each cell's endings and arrangement. Our DFT code then relaxed all but the semiconductor's middle in r²SCAN (PAW, 480 eV). A barrier joins r²SCAN's Fermi level to the bulk's HSE06 band edges through the electrostatic potential in that middle, with spin–orbit coupling in the valence edge. It and the interface energy are means of the cell's two interfaces. The interface energy is against the bulk semiconductor and the strained contact, whose strain energy is the learned potential's, at the chemical potentials given, which are in the middle of any range that is left free, and against the pure element for any added atoms. That with no reservoir has each cell at the potentials that favour it least, of those that the two crystals allow. A relaxation has settled once its forces are under 0.12 eV/Å and the next step promises under 0.03 eV, or once they are under 0.35 eV/Å and two steps have gained under 0.03 eV.", "check_against_measurements": {"summary": "This method failed its comparison with measurements on such contacts. Against published barriers of 12 compound contacts on Si and Ge, half of them sputtered nitrides and most with one reading, it was 0.30 eV off (root mean square). The difference between two contacts was 0.36 eV off, which is worse than the 0.26 eV of predicting none, and had the right sign in only 7 of 18 pairs that differ by 0.2 eV or more. Three of the nitrides, including the worst miss, had an amorphous layer at the interface, which the calculation lacks, but it fails without them too. SiGe and interface energies are unchecked. So these values are this method's, and aren't known to be a real contact's.", "properties": {}}, "notes": ["every interface is clean and at 0 K; the search lets the outer 3 to 4 Å of each crystal mix, which for a reactive metal can take up most or all of the contact, as that may be only 11 Å thick", "the search is short and can miss the lowest arrangement, and the barriers have no image lowering or band bending", "the k-mesh is shifted to leave out the zone's centre, so states at a band's very edge aren't sampled; a negative barrier means that the Fermi level lies in the band, and its size is rough", "VASP supplied the band edges' small steps from the k-mesh to the true extrema, and the spin–orbit shift"], "caution": "Some of these results are doubtful; see the notes after them.", "electron_barrier_eV": 0.54, "hole_barrier_eV": 0.58, "hse06_band_gap_eV": 1.12, "interface_energy_J_per_m2": 0.37, "interface_energy_with_no_reservoir_J_per_m2": 1.09, "values_are": "means over the cells", "cells_without_a_result": 0, "barrier_standard_error_eV": 0.1, "barrier_standard_error_is": "from the 0.14 eV by which such a contact's cells usually scatter", "chemical_potentials_against_the_elements_eV": {"Si": 0.0, "Sc": -1.2, "Pd": -0.6, "Ga": -1.2}, "cells": [{"contact_face": "(111)", "contact_strains_percent": [-0.9, -2.9], "area_angstrom2": 83.7, "formula": "Ga15Pd41Sc22Si102", "electron_barrier_eV": 0.46, "hole_barrier_eV": 0.66, "interface_energy_J_per_m2": 0.18, "k_mesh": [4, 4, 1], "largest_force_eV_per_angstrom": 0.065, "relaxation_settled": true, "thickest_mixed_layer_angstrom": 2.3, "contact_atoms": 78, "contact_atoms_over_3.6_angstrom_from_the_semiconductors": 45, "structure_from_the_learned_potential": {"lattice_angstrom": [[-7.693, 0.0, 0.0], [-3.846, -10.879, 0.0], [4.65, 4.376, 39.127]], "species": ["Ga", "Ga", "Ga", "Ga", "Ga", "Pd", "Pd", "Pd", "Pd", "Pd", "Sc", "Sc", "Sc", "Sc", "Sc", "Pd", "Si", "Si", "Si", "Si", "Si", "Si", "Pd", "Pd", "Pd", "Si", "Si", "Pd", "Sc", "Si", "Si", "Si", "Si", "Si", "Si", "Si", "Si", "Si", "Si", "Si", "Si", "Si", "Si", "Si", "Si", "Si", "Si", "Si", "Si", "Si", "Si", "Si", "Si", "Si", "Si", "Si", "Si", "Si", "Si", "Si", "Si", "Si", "Si", "Si", "Si", "Si", "Si", "Si", "Si", "Si", "Si", "Si", "Si", "Si", "Si", "Si", "Si", "Si", "Si", "Si", "Si", "Si", "Si", "Si", "Si", "Si", "Si", "Si", "Si", "Si", "Si", "Si", "Si", "Si", "Si", "Si", "Si", "Si", "Si", "Si", "Si", "Si", "Si", "Si", "Si", "Si", "Si", "Si", "Si", "Si", "Si", "Si", "Si", "Si", "Si", "Si", "Si", "Sc", "Pd", "Pd", "Pd", "Si", "Pd", "Pd", "Pd", "Si", "Si", "Si", "Si", "Si", "Sc", "Sc", "Sc", "Sc", "Sc", "Pd", "Pd", "Pd", "Pd", "Pd", "Ga", "Ga", "Ga", "Ga", "Ga", "Pd", "Pd", "Pd", "Pd", "Pd", "Sc", "Sc", "Sc", "Sc", "Sc", "Pd", "Pd", "Pd", "Pd", "Pd", "Ga", "Ga", "Ga", "Ga", "Ga", "Pd", "Pd", "Pd", "Pd", "Pd", "Sc", "Sc", "Sc", "Sc", "Sc", "Pd", "Pd", "Pd", "Pd", "Pd"], "cartesian_positions_angstrom": [[-4.886, -7.303, -16.176], [-8.752, -5.119, -16.003], [-4.916, -2.954, -16.002], [-1.125, -0.779, -15.956], [-8.806, -9.45, -15.93], [-3.665, -0.84, -15.207], [-3.588, -5.177, -15.175], [-7.502, -2.88, -15.091], [-3.729, -9.445, -15.111], [-7.341, -7.291, -15.018], [-9.854, -7.347, -14.064], [-2.339, -2.928, -14.018], [-6.197, -4.942, -13.84], [-6.039, -0.704, -13.692], [-6.584, -9.706, -13.679], [-4.87, -7.246, -13.604], [-3.916, -9.56, -12.697], [-3.503, -5.206, -12.671], [-7.469, -2.931, -12.562], [-7.483, -7.261, -12.469], [-9.201, -9.221, -12.014], [-3.614, -0.895, -11.944], [-4.757, -3.18, -11.981], [-8.706, -5.26, -11.979], [-0.919, -0.927, -11.788], [-5.508, -8.12, -11.389], [-2.224, -3.007, -11.339], [-3.226, -7.263, -11.319], [-6.005, -1.444, -10.33], [-5.549, -4.191, -9.835], [-7.572, -5.413, -9.785], [-9.759, -9.452, -9.697], [-7.71, -10.809, -9.657], [-4.114, -10.788, -9.638], [-3.717, -5.657, -9.587], [-5.895, -9.351, -9.449], [-1.869, -4.204, -9.406], [-5.722, -2.796, -7.808], [-7.696, -6.746, -7.792], [-7.672, -1.363, -7.742], [-3.83, -1.357, -7.743], [-9.595, -8.154, -7.712], [-3.835, -6.842, -7.603], [-1.904, -2.703, -7.631], [-5.806, -8.088, -7.536], [-9.586, -9.517, -5.784], [-5.771, -9.56, -5.732], [-5.784, -4.077, -5.798], [-1.926, -4.069, -5.739], [-7.713, -5.437, -5.806], [-3.845, -5.421, -5.748], [-3.853, -0.024, -5.782], [0.038, -0.006, -5.791], [-7.693, -6.8, -3.846], [-3.846, -6.8, -3.846], [-3.846, -1.36, -3.846], [-7.693, -1.36, -3.846], [-5.77, -2.72, -3.846], [-1.923, -2.72, -3.846], [-5.77, -8.159, -3.846], [-9.616, -8.159, -3.846], [-5.77, -4.08, -1.923], [-1.923, -4.08, -1.923], [-5.77, -9.519, -1.923], [-9.616, -9.519, -1.923], [-3.846, 0.0, -1.923], [0.0, 0.0, -1.923], [-3.846, -5.44, -1.923], [-7.693, -5.44, -1.923], [-3.846, -1.36, 0.0], [-7.693, -1.36, 0.0], [-3.846, -6.8, 0.0], [-7.693, -6.8, 0.0], [-5.77, -8.159, 0.0], [-9.616, -8.159, 0.0], [-1.923, -2.72, 0.0], [-5.77, -2.72, 0.0], [-5.77, -9.519, 1.923], [-9.616, -9.519, 1.923], [-1.923, -4.08, 1.923], [-5.77, -4.08, 1.923], [-3.846, -5.44, 1.923], [-7.693, -5.44, 1.923], [0.0, 0.0, 1.923], [-3.846, 0.0, 1.923], [-3.846, -6.8, 3.846], [-7.693, -6.8, 3.846], [-7.693, -1.36, 3.846], [-3.846, -1.36, 3.846], [-1.923, -2.72, 3.846], [-5.77, -2.72, 3.846], [-9.616, -8.159, 3.846], [-5.77, -8.159, 3.846], [-1.928, -4.046, 5.785], [-5.773, -4.025, 5.795], [-9.608, -9.588, 5.734], [-5.782, -9.584, 5.736], [-0.009, -0.048, 5.806], [-3.845, -0.056, 5.81], [-7.681, -5.406, 5.786], [-3.865, -5.386, 5.721], [-3.853, -6.896, 7.48], [-9.597, -8.133, 7.541], [-5.777, -8.198, 7.604], [-7.668, -6.824, 7.664], [-1.974, -2.718, 7.769], [-5.768, -2.743, 7.8], [-7.684, -1.367, 7.807], [-3.909, -1.279, 7.867], [-1.979, -4.358, 9.509], [-5.681, -4.321, 9.566], [-3.858, -5.816, 9.504], [-11.38, -10.727, 9.656], [-5.693, -9.38, 9.634], [-9.73, -9.07, 9.654], [-7.684, -5.634, 9.7], [-7.889, -10.541, 9.802], [-2.006, -1.33, 10.265], [-5.353, -7.312, 11.028], [-4.761, -2.72, 11.197], [-10.311, -7.404, 11.344], [-2.584, -3.567, 11.635], [-7.039, -0.742, 11.839], [-6.6, -4.906, 11.838], [-6.769, -9.535, 11.888], [-7.878, -7.124, 11.847], [-4.275, -9.368, 12.194], [-4.462, -0.564, 12.186], [-4.099, -5.41, 12.359], [-8.055, -2.965, 12.356], [-9.39, -9.176, 13.327], [-9.27, -5.245, 13.588], [-1.771, -0.806, 13.556], [-5.498, -2.974, 13.705], [-5.625, -7.303, 13.773], [-4.274, -9.509, 14.689], [-4.262, -0.78, 14.726], [-4.238, -5.143, 14.857], [-8.055, -7.285, 14.86], [-8.093, -2.942, 14.828], [-2.978, -2.937, 15.641], [-6.812, -0.801, 15.62], [-6.778, -9.455, 15.673], [-2.997, -7.298, 15.69], [-6.787, -5.114, 15.742], [-5.527, -2.922, 16.544], [-1.692, -0.748, 16.347], [-9.387, -9.496, 16.076], [-5.511, -7.29, 16.633], [-9.369, -5.123, 16.422], [-4.195, -5.078, 17.581], [-8.116, -2.933, 17.516], [-4.212, -0.664, 17.49], [-4.124, -9.516, 17.453], [-8.145, -7.376, 17.518], [-6.707, -0.809, 18.527], [-6.673, -9.445, 18.554], [-2.964, -7.274, 18.559], [-6.804, -5.156, 18.512], [-2.955, -2.861, 18.568], [-5.465, -2.941, 19.407], [-1.599, -0.752, 19.397], [-9.292, -9.487, 19.403], [-5.482, -7.257, 19.448], [-9.356, -5.112, 19.398], [-4.206, -5.051, 20.362], [-8.01, -2.973, 20.186], [-4.145, -0.732, 20.317], [-4.141, -9.468, 20.174], [-8.091, -7.315, 20.245], [-2.941, -7.262, 21.289], [-6.776, -5.169, 21.288], [-2.795, -2.915, 21.323], [-6.756, -0.76, 21.242], [-6.638, -9.401, 21.3], [-5.366, -2.937, 22.217], [-1.572, -0.704, 22.504], [-9.24, -9.484, 22.25], [-5.45, -7.233, 22.6], [-9.3, -5.116, 22.512]]}, "structure_relaxed_in_r2scan": {"lattice_angstrom": [[-7.693, 0.0, 0.0], [-3.846, -10.879, 0.0], [4.666, 4.361, 39.149]], "species": ["Ga", "Ga", "Ga", "Ga", "Ga", "Pd", "Pd", "Pd", "Pd", "Pd", "Sc", "Sc", "Sc", "Sc", "Sc", "Pd", "Si", "Si", "Si", "Si", "Si", "Si", "Pd", "Pd", "Pd", "Si", "Si", "Pd", "Sc", "Si", "Si", "Si", "Si", "Si", "Si", "Si", "Si", "Si", "Si", "Si", "Si", "Si", "Si", "Si", "Si", "Si", "Si", "Si", "Si", "Si", "Si", "Si", "Si", "Si", "Si", "Si", "Si", "Si", "Si", "Si", "Si", "Si", "Si", "Si", "Si", "Si", "Si", "Si", "Si", "Si", "Si", "Si", "Si", "Si", "Si", "Si", "Si", "Si", "Si", "Si", "Si", "Si", "Si", "Si", "Si", "Si", "Si", "Si", "Si", "Si", "Si", "Si", "Si", "Si", "Si", "Si", "Si", "Si", "Si", "Si", "Si", "Si", "Si", "Si", "Si", "Si", "Si", "Si", "Si", "Si", "Si", "Si", "Si", "Si", "Si", "Si", "Si", "Sc", "Pd", "Pd", "Pd", "Si", "Pd", "Pd", "Pd", "Si", "Si", "Si", "Si", "Si", "Sc", "Sc", "Sc", "Sc", "Sc", "Pd", "Pd", "Pd", "Pd", "Pd", "Ga", "Ga", "Ga", "Ga", "Ga", "Pd", "Pd", "Pd", "Pd", "Pd", "Sc", "Sc", "Sc", "Sc", "Sc", "Pd", "Pd", "Pd", "Pd", "Pd", "Ga", "Ga", "Ga", "Ga", "Ga", "Pd", "Pd", "Pd", "Pd", "Pd", "Sc", "Sc", "Sc", "Sc", "Sc", "Pd", "Pd", "Pd", "Pd", "Pd"], "cartesian_positions_angstrom": [[-4.922, -7.308, -16.172], [-8.782, -5.12, -16.029], [-4.935, -2.946, -16.042], [-1.159, -0.764, -16.01], [-8.827, -9.44, -15.918], [-3.678, -0.846, -15.208], [-3.622, -5.2, -15.174], [-7.538, -2.847, -15.084], [-3.795, -9.452, -15.107], [-7.392, -7.237, -14.976], [-9.884, -7.353, -14.072], [-2.38, -2.936, -14.027], [-6.222, -4.879, -13.787], [-6.03, -0.666, -13.661], [-6.625, -9.707, -13.662], [-4.932, -7.232, -13.586], [-3.915, -9.505, -12.704], [-3.539, -5.236, -12.678], [-7.536, -2.878, -12.589], [-7.516, -7.254, -12.402], [-9.216, -9.203, -11.995], [-3.61, -0.904, -11.937], [-4.698, -3.19, -11.982], [-8.718, -5.241, -11.982], [-0.917, -0.881, -11.797], [-5.512, -8.128, -11.378], [-2.21, -2.919, -11.345], [-3.211, -7.255, -11.32], [-5.99, -1.445, -10.368], [-5.539, -4.182, -9.839], [-7.558, -5.412, -9.814], [-9.737, -9.484, -9.683], [-7.692, -10.825, -9.639], [-4.095, -10.804, -9.626], [-3.72, -5.646, -9.586], [-5.878, -9.369, -9.444], [-1.875, -4.198, -9.445], [-5.726, -2.811, -7.793], [-7.696, -6.749, -7.81], [-7.653, -1.349, -7.73], [-3.818, -1.38, -7.741], [-9.58, -8.175, -7.717], [-3.818, -6.852, -7.613], [-1.877, -2.711, -7.643], [-5.801, -8.09, -7.542], [-9.573, -9.518, -5.783], [-5.764, -9.561, -5.735], [-5.78, -4.087, -5.792], [-1.919, -4.073, -5.744], [-7.71, -5.442, -5.816], [-3.838, -5.431, -5.756], [-3.843, -0.035, -5.785], [0.049, -0.006, -5.784], [-7.693, -6.8, -3.846], [-3.846, -6.8, -3.846], [-3.846, -1.36, -3.846], [-7.693, -1.36, -3.846], [-5.77, -2.72, -3.846], [-1.923, -2.72, -3.846], [-5.77, -8.159, -3.846], [-9.616, -8.159, -3.846], [-5.77, -4.08, -1.923], [-1.923, -4.08, -1.923], [-5.77, -9.519, -1.923], [-9.616, -9.519, -1.923], [-3.846, 0.0, -1.923], [0.0, 0.0, -1.923], [-3.846, -5.44, -1.923], [-7.693, -5.44, -1.923], [-3.846, -1.36, 0.0], [-7.693, -1.36, 0.0], [-3.846, -6.8, 0.0], [-7.693, -6.8, 0.0], [-5.77, -8.159, 0.0], [-9.616, -8.159, 0.0], [-1.923, -2.72, 0.0], [-5.77, -2.72, 0.0], [-5.77, -9.519, 1.923], [-9.616, -9.519, 1.923], [-1.923, -4.08, 1.923], [-5.77, -4.08, 1.923], [-3.846, -5.44, 1.923], [-7.693, -5.44, 1.923], [0.0, 0.0, 1.923], [-3.846, 0.0, 1.923], [-3.846, -6.8, 3.846], [-7.693, -6.8, 3.846], [-7.693, -1.36, 3.846], [-3.846, -1.36, 3.846], [-1.923, -2.72, 3.846], [-5.77, -2.72, 3.846], [-9.616, -8.159, 3.846], [-5.77, -8.159, 3.846], [-1.92, -4.046, 5.781], [-5.771, -4.013, 5.806], [-9.594, -9.586, 5.729], [-5.775, -9.576, 5.743], [0.002, -0.042, 5.81], [-3.834, -0.058, 5.812], [-7.672, -5.402, 5.79], [-3.863, -5.377, 5.715], [-3.833, -6.873, 7.465], [-9.582, -8.124, 7.522], [-5.758, -8.181, 7.605], [-7.657, -6.807, 7.671], [-1.946, -2.704, 7.757], [-5.75, -2.745, 7.836], [-7.658, -1.348, 7.814], [-3.892, -1.267, 7.874], [-1.977, -4.32, 9.503], [-5.671, -4.373, 9.58], [-3.816, -5.817, 9.499], [-11.348, -10.681, 9.658], [-5.678, -9.358, 9.649], [-9.716, -9.027, 9.654], [-7.696, -5.624, 9.719], [-7.868, -10.503, 9.775], [-1.958, -1.293, 10.298], [-5.355, -7.368, 11.057], [-4.816, -2.768, 11.219], [-10.306, -7.322, 11.294], [-2.591, -3.516, 11.641], [-7.025, -0.793, 11.813], [-6.609, -4.928, 11.887], [-6.802, -9.596, 11.918], [-7.865, -7.145, 11.82], [-4.336, -9.493, 12.167], [-4.492, -0.59, 12.156], [-4.101, -5.362, 12.328], [-8.06, -2.971, 12.346], [-9.436, -9.138, 13.246], [-9.286, -5.253, 13.536], [-1.797, -0.868, 13.589], [-5.514, -2.965, 13.716], [-5.605, -7.317, 13.76], [-4.278, -9.52, 14.647], [-4.253, -0.771, 14.719], [-4.233, -5.144, 14.818], [-8.037, -7.28, 14.816], [-8.092, -2.916, 14.825], [-2.997, -2.92, 15.681], [-6.832, -0.802, 15.669], [-6.77, -9.46, 15.668], [-3.0, -7.296, 15.697], [-6.793, -5.119, 15.745], [-5.555, -2.936, 16.524], [-1.684, -0.735, 16.398], [-9.386, -9.49, 15.961], [-5.505, -7.279, 16.569], [-9.375, -5.122, 16.288], [-4.178, -5.08, 17.581], [-8.137, -2.985, 17.531], [-4.254, -0.657, 17.466], [-4.094, -9.493, 17.439], [-8.155, -7.376, 17.469], [-6.751, -0.835, 18.534], [-6.663, -9.466, 18.513], [-2.944, -7.271, 18.588], [-6.798, -5.174, 18.528], [-2.968, -2.854, 18.586], [-5.485, -2.954, 19.418], [-1.613, -0.758, 19.404], [-9.304, -9.494, 19.414], [-5.471, -7.27, 19.427], [-9.358, -5.122, 19.428], [-4.205, -5.059, 20.368], [-8.039, -2.998, 20.222], [-4.165, -0.718, 20.274], [-4.15, -9.47, 20.173], [-8.065, -7.338, 20.186], [-2.926, -7.26, 21.314], [-6.781, -5.204, 21.302], [-2.827, -2.891, 21.358], [-6.77, -0.775, 21.259], [-6.649, -9.422, 21.314], [-5.4, -2.978, 22.272], [-1.578, -0.709, 22.606], [-9.261, -9.5, 22.322], [-5.461, -7.248, 22.686], [-9.328, -5.1, 22.58]]}}, {"contact_face": "(110)", "contact_strains_percent": [-0.9, -0.9], "area_angstrom2": 83.7, "formula": "Ga16Pd38Sc18Si104", "electron_barrier_eV": 0.62, "hole_barrier_eV": 0.5, "interface_energy_J_per_m2": 0.57, "k_mesh": [4, 4, 1], "largest_force_eV_per_angstrom": 0.066, "relaxation_settled": true, "thickest_mixed_layer_angstrom": 1.4, "contact_atoms": 72, "contact_atoms_over_3.6_angstrom_from_the_semiconductors": 47, "structure_from_the_learned_potential": {"lattice_angstrom": [[7.693, 0.0, 0.0], [0.0, 10.879, 0.0], [-2.62, 3.808, 38.652]], "species": ["Sc", "Sc", "Sc", "Ga", "Ga", "Ga", "Pd", "Pd", "Pd", "Pd", "Pd", "Pd", "Pd", "Pd", "Pd", "Pd", "Pd", "Pd", "Ga", "Ga", "Sc", "Sc", "Sc", "Pd", "Si", "Si", "Si", "Si", "Si", "Si", "Si", "Si", "Si", "Si", "Si", "Si", "Si", "Si", "Si", "Si", "Si", "Si", "Si", "Si", "Si", "Si", "Si", "Si", "Si", "Si", "Si", "Si", "Si", "Si", "Si", "Si", "Si", "Si", "Si", "Si", "Si", "Si", "Si", "Si", "Si", "Si", "Si", "Si", "Si", "Si", "Si", "Si", "Si", "Si", "Si", "Si", "Si", "Si", "Si", "Si", "Si", "Si", "Si", "Si", "Si", "Si", "Si", "Si", "Si", "Si", "Si", "Si", "Si", "Si", "Si", "Si", "Si", "Si", "Si", "Si", "Si", "Si", "Si", "Si", "Si", "Si", "Si", "Si", "Si", "Si", "Si", "Si", "Si", "Si", "Si", "Si", "Si", "Si", "Si", "Si", "Si", "Si", "Si", "Si", "Si", "Si", "Si", "Pd", "Si", "Sc", "Pd", "Sc", "Sc", "Pd", "Ga", "Ga", "Pd", "Pd", "Pd", "Pd", "Pd", "Pd", "Pd", "Pd", "Sc", "Pd", "Pd", "Ga", "Sc", "Sc", "Ga", "Ga", "Sc", "Sc", "Sc", "Pd", "Pd", "Pd", "Pd", "Pd", "Pd", "Ga", "Ga", "Ga", "Sc", "Sc", "Sc", "Pd", "Pd", "Pd", "Pd", "Pd", "Pd", "Ga", "Ga", "Ga"], "cartesian_positions_angstrom": [[7.459, 8.023, -16.068], [2.23, 4.184, -16.014], [4.786, 0.696, -16.011], [7.37, 2.549, -15.936], [2.277, 9.672, -15.995], [4.864, 6.144, -15.932], [4.835, 8.837, -15.93], [4.872, 3.46, -15.915], [2.266, 6.918, -15.822], [7.441, 5.302, -15.774], [7.428, 10.776, -15.753], [2.108, 1.425, -15.706], [1.015, 8.908, -13.822], [6.216, 7.244, -13.838], [0.936, 3.35, -13.78], [3.453, 5.036, -13.822], [6.088, 1.704, -13.776], [3.51, 10.558, -13.783], [3.556, 2.337, -13.766], [6.056, 9.934, -13.749], [3.594, 7.73, -13.603], [6.056, 4.554, -13.569], [0.952, 0.683, -13.21], [0.988, 6.132, -13.15], [5.968, 2.757, -11.572], [3.68, 9.504, -11.582], [4.006, 4.235, -11.57], [5.634, 8.017, -11.578], [1.691, 7.941, -11.578], [2.121, 2.827, -11.537], [7.522, 9.425, -11.552], [0.27, 4.324, -11.554], [1.937, 1.357, -9.688], [7.691, 0.009, -9.689], [5.786, 1.382, -9.668], [3.849, 10.872, -9.669], [5.777, 6.79, -9.578], [3.856, 5.467, -9.575], [1.921, 6.803, -9.54], [0.025, 5.465, -9.529], [1.913, 2.698, -7.722], [0.023, 9.55, -7.723], [5.755, 2.703, -7.702], [3.875, 9.549, -7.704], [5.794, 8.187, -7.692], [3.834, 4.063, -7.694], [1.947, 8.202, -7.671], [7.683, 4.051, -7.671], [5.775, 6.805, -5.776], [5.772, 1.359, -5.77], [1.928, 6.806, -5.77], [1.927, 1.359, -5.779], [0.003, 0.005, -5.777], [0.003, 5.439, -5.767], [3.852, 0.007, -5.768], [3.847, 5.438, -5.774], [0.0, 9.519, -3.846], [0.0, 4.08, -3.846], [3.846, 9.519, -3.846], [3.846, 4.08, -3.846], [1.923, 2.72, -3.846], [1.923, 8.159, -3.846], [5.77, 2.72, -3.846], [5.77, 8.159, -3.846], [1.923, 1.36, -1.923], [1.923, 6.8, -1.923], [5.77, 1.36, -1.923], [5.77, 6.8, -1.923], [3.846, 5.44, -1.923], [3.846, 0.0, -1.923], [0.0, 5.44, -1.923], [0.0, 0.0, -1.923], [3.846, 4.08, 0.0], [3.846, 9.519, 0.0], [0.0, 4.08, 0.0], [0.0, 9.519, 0.0], [5.77, 8.159, 0.0], [5.77, 2.72, 0.0], [1.923, 8.159, 0.0], [1.923, 2.72, 0.0], [5.77, 6.8, 1.923], [5.77, 1.36, 1.923], [1.923, 6.8, 1.923], [1.923, 1.36, 1.923], [0.0, 0.0, 1.923], [0.0, 5.44, 1.923], [3.846, 0.0, 1.923], [3.846, 5.44, 1.923], [0.0, 9.519, 3.846], [0.0, 4.08, 3.846], [3.846, 9.519, 3.846], [3.846, 4.08, 3.846], [1.923, 2.72, 3.846], [1.923, 8.159, 3.846], [5.77, 2.72, 3.846], [5.77, 8.159, 3.846], [1.921, 1.358, 5.779], [1.923, 6.805, 5.777], [5.765, 1.361, 5.781], [5.765, 6.804, 5.772], [3.841, 5.431, 5.781], [3.845, 0.004, 5.776], [-0.006, 5.442, 5.749], [-0.004, 0.004, 5.777], [7.663, 4.045, 7.632], [5.779, 8.193, 7.68], [3.829, 4.043, 7.696], [1.932, 8.192, 7.691], [3.856, 9.543, 7.716], [0.01, 9.553, 7.725], [1.898, 2.692, 7.726], [5.744, 2.674, 7.742], [0.001, 5.478, 9.468], [5.744, 6.797, 9.558], [3.853, 5.443, 9.578], [1.92, 6.797, 9.578], [3.853, 10.876, 9.677], [1.932, 1.344, 9.69], [7.645, -0.004, 9.7], [5.755, 1.417, 9.77], [0.243, 4.024, 11.243], [3.623, 9.424, 11.556], [1.74, 7.993, 11.603], [5.513, 7.965, 11.592], [3.99, 4.31, 11.625], [7.488, 9.49, 11.624], [2.157, 2.698, 11.633], [5.903, 2.856, 11.624], [6.755, 4.836, 13.075], [4.725, 0.816, 13.109], [4.85, 6.212, 13.208], [1.851, 4.68, 13.595], [7.388, 7.658, 13.659], [7.294, 10.648, 13.77], [2.149, 10.01, 13.75], [7.409, 2.41, 13.801], [4.83, 9.024, 13.805], [2.36, 7.278, 13.86], [2.207, 1.787, 13.853], [4.523, 3.514, 13.894], [5.883, 1.611, 15.654], [3.558, -0.002, 15.726], [0.915, 8.934, 15.9], [3.536, 5.376, 15.914], [6.182, 4.491, 15.774], [1.034, 3.549, 16.045], [6.112, 7.22, 16.041], [6.084, 9.87, 15.989], [0.893, 0.779, 16.037], [3.552, 8.145, 16.055], [1.024, 6.27, 16.057], [3.458, 2.644, 16.046], [4.773, 0.826, 18.07], [7.433, 8.047, 18.212], [2.302, 4.494, 18.236], [4.907, 3.585, 18.071], [7.359, 10.75, 18.299], [2.341, 7.229, 18.316], [2.171, 1.737, 18.285], [4.851, 8.99, 18.301], [7.361, 5.281, 18.184], [7.351, 2.6, 18.119], [2.251, 9.916, 18.193], [4.829, 6.246, 18.184], [0.923, 0.786, 20.536], [3.563, 8.209, 20.567], [6.061, 4.444, 20.505], [0.93, 3.508, 20.406], [3.546, 10.934, 20.367], [6.076, 7.142, 20.376], [6.063, 1.744, 20.269], [0.954, 8.939, 20.498], [3.526, 5.489, 20.49], [3.536, 2.742, 20.449], [6.085, 9.9, 20.523], [0.926, 6.227, 20.477]]}, "structure_relaxed_in_r2scan": {"lattice_angstrom": [[7.693, 0.0, 0.0], [0.0, 10.879, 0.0], [-2.596, 3.793, 38.672]], "species": ["Sc", "Sc", "Sc", "Ga", "Ga", "Ga", "Pd", "Pd", "Pd", "Pd", "Pd", "Pd", "Pd", "Pd", "Pd", "Pd", "Pd", "Pd", "Ga", "Ga", "Sc", "Sc", "Sc", "Pd", "Si", "Si", "Si", "Si", "Si", "Si", "Si", "Si", "Si", "Si", "Si", "Si", "Si", "Si", "Si", "Si", "Si", "Si", "Si", "Si", "Si", "Si", "Si", "Si", "Si", "Si", "Si", "Si", "Si", "Si", "Si", "Si", "Si", "Si", "Si", "Si", "Si", "Si", "Si", "Si", "Si", "Si", "Si", "Si", "Si", "Si", "Si", "Si", "Si", "Si", "Si", "Si", "Si", "Si", "Si", "Si", "Si", "Si", "Si", "Si", "Si", "Si", "Si", "Si", "Si", "Si", "Si", "Si", "Si", "Si", "Si", "Si", "Si", "Si", "Si", "Si", "Si", "Si", "Si", "Si", "Si", "Si", "Si", "Si", "Si", "Si", "Si", "Si", "Si", "Si", "Si", "Si", "Si", "Si", "Si", "Si", "Si", "Si", "Si", "Si", "Si", "Si", "Si", "Pd", "Si", "Sc", "Pd", "Sc", "Sc", "Pd", "Ga", "Ga", "Pd", "Pd", "Pd", "Pd", "Pd", "Pd", "Pd", "Pd", "Sc", "Pd", "Pd", "Ga", "Sc", "Sc", "Ga", "Ga", "Sc", "Sc", "Sc", "Pd", "Pd", "Pd", "Pd", "Pd", "Pd", "Ga", "Ga", "Ga", "Sc", "Sc", "Sc", "Pd", "Pd", "Pd", "Pd", "Pd", "Pd", "Ga", "Ga", "Ga"], "cartesian_positions_angstrom": [[7.487, 8.016, -16.075], [2.198, 4.183, -15.995], [4.783, 0.703, -16.024], [7.352, 2.542, -15.925], [2.284, 9.67, -15.996], [4.867, 6.155, -15.922], [4.879, 8.845, -15.95], [4.836, 3.469, -15.892], [2.274, 6.892, -15.84], [7.43, 5.32, -15.776], [7.408, 10.765, -15.768], [2.108, 1.422, -15.741], [1.043, 8.875, -13.83], [6.254, 7.265, -13.802], [0.9, 3.354, -13.778], [3.406, 5.021, -13.766], [6.083, 1.744, -13.776], [3.491, 10.526, -13.792], [3.533, 2.288, -13.772], [6.056, 9.993, -13.746], [3.622, 7.68, -13.626], [6.022, 4.611, -13.569], [0.935, 0.677, -13.248], [0.982, 6.125, -13.113], [5.976, 2.765, -11.578], [3.672, 9.487, -11.595], [3.993, 4.189, -11.543], [5.644, 8.047, -11.564], [1.683, 7.941, -11.579], [2.111, 2.786, -11.559], [7.525, 9.453, -11.58], [0.276, 4.311, -11.551], [1.936, 1.346, -9.685], [7.692, 0.005, -9.688], [5.789, 1.384, -9.678], [3.848, 10.861, -9.683], [5.768, 6.793, -9.584], [3.857, 5.459, -9.578], [1.923, 6.804, -9.541], [0.021, 5.463, -9.532], [1.914, 2.696, -7.723], [0.019, 9.545, -7.722], [5.752, 2.698, -7.708], [3.878, 9.548, -7.71], [5.794, 8.179, -7.692], [3.832, 4.064, -7.693], [1.949, 8.202, -7.672], [7.68, 4.047, -7.675], [5.774, 6.803, -5.775], [5.771, 1.359, -5.771], [1.928, 6.805, -5.771], [1.926, 1.359, -5.778], [0.003, 0.003, -5.778], [0.003, 5.436, -5.77], [3.853, 0.005, -5.772], [3.848, 5.436, -5.775], [0.0, 9.519, -3.846], [0.0, 4.08, -3.846], [3.846, 9.519, -3.846], [3.846, 4.08, -3.846], [1.923, 2.72, -3.846], [1.923, 8.159, -3.846], [5.77, 2.72, -3.846], [5.77, 8.159, -3.846], [1.923, 1.36, -1.923], [1.923, 6.8, -1.923], [5.77, 1.36, -1.923], [5.77, 6.8, -1.923], [3.846, 5.44, -1.923], [3.846, 0.0, -1.923], [0.0, 5.44, -1.923], [0.0, 0.0, -1.923], [3.846, 4.08, 0.0], [3.846, 9.519, 0.0], [0.0, 4.08, 0.0], [0.0, 9.519, 0.0], [5.77, 8.159, 0.0], [5.77, 2.72, 0.0], [1.923, 8.159, 0.0], [1.923, 2.72, 0.0], [5.77, 6.8, 1.923], [5.77, 1.36, 1.923], [1.923, 6.8, 1.923], [1.923, 1.36, 1.923], [0.0, 0.0, 1.923], [0.0, 5.44, 1.923], [3.846, 0.0, 1.923], [3.846, 5.44, 1.923], [0.0, 9.519, 3.846], [0.0, 4.08, 3.846], [3.846, 9.519, 3.846], [3.846, 4.08, 3.846], [1.923, 2.72, 3.846], [1.923, 8.159, 3.846], [5.77, 2.72, 3.846], [5.77, 8.159, 3.846], [1.918, 1.356, 5.78], [1.924, 6.805, 5.778], [5.764, 1.356, 5.776], [5.762, 6.807, 5.774], [3.84, 5.431, 5.779], [3.842, 0.0, 5.779], [-0.007, 5.446, 5.746], [-0.003, -0.001, 5.779], [7.657, 4.046, 7.623], [5.783, 8.197, 7.684], [3.827, 4.038, 7.688], [1.934, 8.18, 7.697], [3.851, 9.544, 7.726], [0.02, 9.552, 7.73], [1.891, 2.697, 7.722], [5.743, 2.672, 7.731], [-0.003, 5.461, 9.467], [5.742, 6.798, 9.559], [3.851, 5.436, 9.568], [1.914, 6.786, 9.589], [3.846, 10.902, 9.68], [1.92, 1.376, 9.7], [7.648, -0.004, 9.705], [5.756, 1.413, 9.746], [0.223, 4.005, 11.252], [3.624, 9.462, 11.573], [1.765, 8.0, 11.601], [5.519, 7.979, 11.583], [4.008, 4.292, 11.611], [7.506, 9.478, 11.625], [2.162, 2.746, 11.644], [5.881, 2.81, 11.625], [6.693, 4.814, 13.043], [4.692, 0.841, 13.149], [4.826, 6.226, 13.174], [1.831, 4.718, 13.568], [7.385, 7.634, 13.676], [7.289, 10.658, 13.734], [2.162, 10.074, 13.73], [7.392, 2.409, 13.795], [4.835, 9.011, 13.799], [2.358, 7.268, 13.857], [2.22, 1.831, 13.867], [4.518, 3.566, 13.907], [5.861, 1.613, 15.643], [3.487, -0.039, 15.798], [0.949, 8.97, 15.903], [3.56, 5.393, 15.905], [6.232, 4.538, 15.745], [1.062, 3.571, 16.075], [6.147, 7.264, 16.035], [6.072, 9.896, 15.954], [0.855, 0.806, 16.034], [3.579, 8.122, 16.061], [1.063, 6.291, 16.085], [3.473, 2.63, 16.028], [4.795, 0.854, 18.08], [7.434, 8.04, 18.24], [2.34, 4.495, 18.246], [4.945, 3.602, 17.988], [7.373, 10.73, 18.29], [2.361, 7.244, 18.323], [2.179, 1.728, 18.266], [4.844, 9.039, 18.302], [7.384, 5.273, 18.194], [7.361, 2.606, 18.118], [2.25, 9.912, 18.223], [4.846, 6.262, 18.19], [0.942, 0.762, 20.538], [3.586, 8.222, 20.593], [6.054, 4.415, 20.487], [0.946, 3.502, 20.418], [3.576, 10.944, 20.38], [6.098, 7.082, 20.425], [6.084, 1.744, 20.286], [0.957, 8.909, 20.551], [3.529, 5.501, 20.509], [3.551, 2.735, 20.454], [6.107, 9.884, 20.543], [0.949, 6.223, 20.48]]}}], "notes_on_the_results": {"notes": ["in 1 of its 2 cells the two crystals have mixed, so the interface isn't abrupt: the barrier there is that of the mixed layer found, and not of the contact's own crystal and face, and the interface energy includes the heat of that reaction, as far as this thin cell and short search let it go", "the search could add or remove atoms at the chemical potentials given, as if from a reservoir, and the interface energy includes what that gained; had the two crystals been their only source, with pure elements left over, the same cells would give 1.09 J/m², or less if those elements reacted in turn"]}, "run_times": ["structure search with the learned potential PET-MAD, 3 runs (125 to 180 atoms): 594 to 1,193 s each on 16 vCPUs (AMD EPYC).", "r²SCAN relaxation in our DFT code, 2 runs (176 to 180 atoms): 138 to 155 s each on 16 vCPUs (AMD EPYC).", "r²SCAN single point in our DFT code (180 atoms): 1,708 s on 16 vCPUs (AMD EPYC).", "r²SCAN single point in our DFT code (176 atoms): 349 s on 16 vCPUs (AMD EPYC)."]}